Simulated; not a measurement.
{"formula": "Li2In", "space_group": "Cmcm", "property": "Bader charges", "method": {"name": "r²SCAN, with Bader's analysis of the density", "program": "our DFT code", "known_error": "In our tests on over 100 crystals, our DFT code's and VASP's mean charges of an element differed by 0.01 e in the median, and by about 0.3 e at most, in perchlorates, where our DFT code's match a calculation with all the electrons."}, "notes": ["A Bader charge is not an oxidation state: in a salt it's usually smaller, and in an alloy it also counts how the atoms share the space.", "Our own script averages the atoms' charges, and gives any maximum of the density on a bond between two like atoms of a non-metal or metalloid to those atoms.", "Electrons between the atoms, as in an electride, count as an atom's unless the density has a maximum there."], "caution": "The crystal's structure or ground state is in some doubt; see the notes after the results.", "structure": {"cell": {"a": 4.736, "b": 9.968, "c": 4.724}, "sites": [["Li", "4c", 0, 0.0895, 0.25], ["Li", "4c", 0, 0.7422, 0.25], ["In", "4c", 0, 0.4132, 0.25]], "relaxed_in": "r²SCAN", "starting_structure": "a calculated one from the Materials Project"}, "values": {"mean_charges_e": {"Li": 0.85, "In": -1.69}, "mean_basin_volumes_Å3": {"Li": 4.1, "In": 47.6}}, "ground_state": {"method": "r²SCAN", "program": "our DFT code", "energy_above_hull_meV_per_atom": 0, "magnetic_order": "none"}, "notes_on_the_results": {"notes": ["The remaining notes are on the crystal's structure and ground state.", "Learned potentials relaxed some other structures of this formula and put them higher, and DFT didn't calculate them, so one may still be lower."]}, "run_times": {"this_property": ["Our DFT code, r²SCAN single point with Bader charges (6 atoms, 864 k-points): 12 s on 4 vCPUs (AMD EPYC)."]}}